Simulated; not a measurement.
{"formula": "MgNiGeO4", "space_group": "Imma", "property": "lattice thermal conductivity", "of": {"temperature_K": 600}, "method": {"name": "the phonons' Boltzmann equation with three-phonon, four-phonon and isotope scattering but none by spins, and wave-like tunnelling between branches, on forces from r²SCAN+U", "program": "The DFT code, phono3py 4.13 and FourPhonon 1.3, with our own scripts for the force constants", "known_error": "In our test of r²SCAN near 300 K on 44 crystals that are bonded in three dimensions, it lay typically 13% above single crystals' measured values and 50% above polycrystals', and one in ten was off by a factor of 2. None of those was a metal or a magnet, or held hydrogen."}, "notes": ["The conductivity is a mean over directions, for the perfect lattice as it is at 0 K, whether or not that survives to this temperature.", "The force constants were fitted to the forces in 50 randomly displaced supercells, with Born charges found by perturbation theory with PBEsol+U, on the crystal as relaxed in that, with a U of 6.2 eV on Ni.", "The forces are those of the antiferromagnetic state that was calculated, at 0 K. Heat that the spins carry is left out, and so is their scattering of phonons. That scattering would lower the lattice's part, above all where the spins are disordered. In our test at 300 K, MnF₂, MnO and MnTe, and NiO and Fe₂O₃ with a U, came out at 0.7 to 1.4 times their measured conductivities, but Cr₂O₃ at 3.4 times.", "The strongest bonds set the cubic forces' share, which says little of a loosely held atom.", "The carriers' medians are weighted by the heat that each mode carries, and that of the free path needn't be the product of the other two. These medians follow whichever modes still carry the heat, so more scattering can raise them.", "Branches are counted from the lowest at each wavevector.", "The phonons' mesh has 490 wavevectors, and a listed mode's share of the heat is that of all its equivalent wavevectors together. The modes nearest Γ also stand for the longer waves that the mesh misses, so their shares, and those of the lowest frequencies, depend on the mesh.", "Tunnelling between branches is in the conductivity, and is left out of the shares of the heat and of the medians.", "The crystal is taken as perfectly ordered, and any mixing of its elements on one kind of site, as in a solid solution, would usually lower the conductivity, and greatly if their masses differ widely.", "An element's sites are numbered in the order in which the structure lists them.", "The heat capacity and the diffusivity too are the vibrations' alone.", "Wavevectors q are in the reciprocal axes of the conventional cell.", "The remaining notes are on the crystal's structure and ground state.", "In our tests on oxides of divalent Mn or Ni, the gap in r²SCAN with a U was mostly too narrow, by up to 1.8 eV.", "r²SCAN+U can choose the wrong magnetic order, or give one to a crystal that really has none."], "values": {"conductivity_W_per_m_K": 14, "conductivity_by_axis_W_per_m_K": {"a": 14, "b": 15, "c": 14}, "isotopically_pure_conductivity_W_per_m_K": 15, "conductivity_in_100_nm_grains_W_per_m_K": 8.6, "conductivity_by_axis_within_one_100_nm_grain_W_per_m_K": {"a": 8.1, "b": 9.7, "c": 8.0}, "frequency_below_which_heat_is_carried_in_100_nm_grains_cm-1": {"50%": 123, "90%": 296}, "percent_of_heat_by_the_lowest_three_branches_in_100_nm_grains": 73, "lattice_thermal_diffusivity_mm2_per_s": 3.8, "isochoric_heat_capacity_MJ_per_m3_K": 3.78, "heat_carriers": {"median_free_path_nm": 55, "median_speed_km_per_s": 4.2, "median_lifetime_ps": 12, "percent_of_heat_capacity_that_carries_half_the_heat": 0.6}, "frequency_below_which_heat_is_carried_cm-1": {"50%": 90, "90%": 213}, "percent_of_heat_by_frequency_cm-1": {"0 to 50": 19, "50 to 100": 36, "100 to 150": 27, "150 to 200": 7, "200 to 250": 3, "250 to 300": 2, "300 to 350": 2, "over 350": 3}, "percent_of_heat_by_branch": {"1": 23, "2": 39, "3": 23, "4": 2, "5": 1, "6": 1, "7 to 42": 12}, "modes_that_carry_the_most_heat": [{"branch": 2, "at": "q = (1/7, 1/7, 1/5)", "equivalent_wavevectors": 8, "frequency_cm-1": 64, "speed_km_per_s": 4.5, "lifetime_ps": 35, "percent_of_heat": 3.5}, {"branch": 2, "at": "q = (1/7, 0, 0)", "equivalent_wavevectors": 2, "frequency_cm-1": 38, "speed_km_per_s": 4.6, "lifetime_ps": 98, "percent_of_heat": 3.4}, {"branch": 2, "at": "q = (0, 0, 1/5)", "equivalent_wavevectors": 2, "frequency_cm-1": 37, "speed_km_per_s": 4.6, "lifetime_ps": 100, "percent_of_heat": 3.4}, {"branch": 1, "at": "q = (0, 0, 1/5)", "equivalent_wavevectors": 2, "frequency_cm-1": 37, "speed_km_per_s": 4.5, "lifetime_ps": 96, "percent_of_heat": 3.1}, {"branch": 2, "at": "q = (0, 1/7, 0)", "equivalent_wavevectors": 2, "frequency_cm-1": 37, "speed_km_per_s": 4.5, "lifetime_ps": 92, "percent_of_heat": 3.0}, {"branch": 1, "at": "q = (1/7, 1/7, 0)", "equivalent_wavevectors": 4, "frequency_cm-1": 52, "speed_km_per_s": 4.4, "lifetime_ps": 53, "percent_of_heat": 2.9}, {"branch": 2, "at": "q = (1/7, 1/7, 0)", "equivalent_wavevectors": 4, "frequency_cm-1": 52, "speed_km_per_s": 4.4, "lifetime_ps": 53, "percent_of_heat": 2.9}, {"branch": 3, "at": "q = (1/7, 0, 0)", "equivalent_wavevectors": 2, "frequency_cm-1": 64, "speed_km_per_s": 7.6, "lifetime_ps": 29, "percent_of_heat": 2.7}], "heat_capacity_weighted_anharmonic_linewidth_percent_of_frequency": 2.1, "cubic_forces_at_classical_thermal_displacements_percent_of_harmonic": 23, "four_phonon_percent_of_heat_carrying_phonons_scattering": 5, "tunnelling_percent_of_conductivity": 5}, "structure": {"cell": {"a": 5.808, "b": 5.851, "c": 8.236}, "sites": [["Mg", "4a", 0, 0, 0], ["Ni", "4c", 0.25, 0.25, 0.25], ["Ge", "4e", 0, 0.25, 0.6227], ["O", "8h", 0, 0.0024, 0.749], ["O", "8i", 0.2488, 0.25, 0]], "relaxed_in": "r²SCAN+U (U = 2.4 eV on Ni)", "starting_structure": "a calculated one from the Alexandria database"}, "ground_state": {"method": "r²SCAN+U", "program": "dft", "energy_above_hull_meV_per_atom": 0, "magnetic_order": "antiferromagnetic"}, "notes_on_the_results": {"notes": ["The conductivity would be 6% higher without four-phonon scattering, and unchanged in the relaxation-time approximation.", "Our own correction for the longest sound waves, which phono3py's mesh samples poorly, gives 16% of the conductivity.", "The grains' walls are taken to scatter every phonon. The conductivity in grains includes 0.73 W/(m K) of tunnelling, which was calculated again with the walls' scattering added to the modes' widths. The values by axis within one grain include tunnelling.", "Tunnelling isn't calculated again for the mean values without four-phonon scattering and with one isotope of each element, but is held at 0.73 W/(m K).", "By the fitted force constants, the lowest optical mode at Γ is 180 cm⁻¹, moving the atoms mostly along b, with 79% of its kinetic energy on Ni and 12% on Mg; and the lowest mode of the waves that double the cell, at q = (1/2, 0, 1/2), is 129 cm⁻¹, with 43% of its kinetic energy on Ge, 38% on Ni and 19% on O (10% on O2). A mode can be low because its atoms are heavy, so these shares needn't show which atom is held most loosely.", "A separate calculation of its harmonic spectrum, by frozen waves, found no imaginary mode at its own wavevectors."]}, "run_times": {"this_property": ["Drawing of randomly displaced supercells: 3 s on 4 vCPUs (AMD EPYC).", "r²SCAN+U single point, 54 runs (spin-polarised): from 11 s (84 atoms, 4 k-points) to 99 s (140 atoms, 6 k-points) on 16 vCPUs, summing to 33 min.", "PBEsol+U single point (28 atoms, 36 k-points, spin-polarised): 19 s on 4 vCPUs (Intel Xeon).", "PBEsol+U single point (28 atoms, 150 k-points, spin-polarised): 11 s on 16 vCPUs (AMD EPYC).", "PBEsol+U relaxation (28 atoms, 36 k-points, spin-polarised, 5 steps): 9 s on 16 vCPUs (AMD EPYC).", "PBEsol+U single point with band energies, 2 runs (28 atoms, 150 k-points, spin-polarised): 11 s (bands at 4 k-points) and 24 s (bands at 72 k-points) on 16 vCPUs (AMD EPYC).", "PBEsol+U DFPT permittivity and Born charges with their ground state (28 atoms, 72 k-points, further k-points of its own for the field's response, spin-polarised): 74 s on 16 vCPUs (AMD EPYC).", "phono3py and FourPhonon, phonon Boltzmann transport with three-phonon scattering and randomly sampled four-phonon processes, after a fit of force constants to given forces (14 atoms, 490 three-phonon q-points): 3.7 min on 16 vCPUs (AMD EPYC).", "Together these used 10 vCPU-hours."]}}